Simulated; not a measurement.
{"formula": "Sr4BiSbN", "space_group": "Cmcm", "property": "Mössbauer parameters", "of": {"nucleus": "121Sb"}, "method": {"name": "r²SCAN+rVV10", "program": "dft", "known_error": "In our tests its isomer shifts missed 16 measured ones by 0.5 mm/s on average, and its quadrupole couplings missed 83 measured ones of various elements, three of them Sb's, by 10% in the median."}, "notes": ["The parameters are for atoms at rest. Velocities are for the γ ray of 37.13 keV. The coupling is eQVzz, for the ground level's tabulated quadrupole moment Q of −543 mb (Stone, IAEA, INDC(NDS)-0833, 2021).", "The hyperfine field rests on the calculated magnetic order, leaves out its orbital and dipolar parts, and isn't given as a value. At Sb in Pd₂MnSb it was 15% too large (Phys. Rev. C 13, OSTI 7362589).", "The isomer shift is against InSb, from the density at the nucleus by a straight line that is fitted to the measured shifts of 16 sites. In our tests that line put InSb itself at +0.47 mm/s, and not at zero. How well it ranks similar crystals hasn't been tested.", "Spin–orbit coupling is left out, which can move the gradients at and beside Bi and Sb. In our tests it moved some heavy elements' by next to nothing, and Bi's in Bi₂Se₃ by over half.", "The gradients are those of the magnetic state, whose order, uneven filling of the orbitals or slight distortion can give a site a gradient or an asymmetry that the structure's symmetry forbids."], "caution": "Some of these results are doubtful; see the notes after them.", "structure": {"cell": {"a": 7.183, "b": 17.055, "c": 7.18}, "sites": [["Sr", "4c", 0, 0.0864, 0.25], ["Sr", "4c", 0, 0.4106, 0.25], ["Sr", "8d", 0.25, 0.25, 0], ["Bi", "4c", 0, 0.6096, 0.25], ["Sb", "4c", 0, 0.8879, 0.25], ["N", "4c", 0, 0.2505, 0.25]], "relaxed_in": "r²SCAN+rVV10", "starting_structure": "a calculated one from the Alexandria database"}, "values": {"sites": {"Sb": {"isomer_shift_mm_per_s": 1.19, "quadrupole_coupling_mm_per_s": 0.78, "Vzz_1e21_V_per_m2": -1.78, "asymmetry": 0, "Vzz_axis": "along b (towards a neighbouring Sr)", "contact_hyperfine_field_T": null}}}, "ground_state": {"method": "r²SCAN+rVV10", "program": "dft", "energy_above_hull_meV_per_atom": 61, "magnetic_order": "ferromagnetic", "kind_of_order_is_decided_in_this_method": false}, "notes_on_the_results": {"notes": ["At Sb, a coarser mesh of k-points changes the quadrupole coupling by 0.08 mm/s.", "At Sb the calculation gives a contact hyperfine field of +0.1 T, counted as positive along the crystal's net spin moment.", "By Löwdin's projections, Sb's valence shell holds 1.48 s and 3.94 p electrons, of which the p orbital along the axis of Vzz holds 1.32 electrons, and the two across it 1.31 each on average. These counts move charge from anions to cations, so they compare only between sites with like neighbours, and to about 0.03 electron. In our tests an imbalance of under 0.2 electron followed the gradient poorly. In a few test crystals an s electron was worth about −19 mm/s of shift, and a p electron +1.", "The remaining notes are on the crystal's structure and ground state.", "The magnetic order is undecided, since the lowest states are too close to rank with confidence. DFT often gives a metal weak moments that the real one lacks, so this one's may not be real.", "The moments vanish in a run with spin–orbit coupling, so the magnetic order that is given may exist only without it."]}, "run_times": {"this_property": ["r²SCAN+rVV10 single point with electric field gradients, 2 runs (14 atoms, spin-polarised): 33 s (200 k-points) and 1.8 min (480 k-points) on 16 vCPUs.", "r²SCAN+rVV10 single point (14 atoms, 200 k-points, spin-polarised): 39 s on 16 vCPUs (AMD EPYC).", "Together these used 48 vCPU-minutes."]}}